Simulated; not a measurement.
{"property": "binding energies and charge levels of a defect pair", "host": "rock-salt MgO", "formula": "MgO", "space_group": "Fm-3m", "defect": "F on a site of O next to Ga on a site of Mg", "symbol": "F_O–Ga_Mg", "method": "The defects' values and the gaps are calculated by DFT, and not measured. The main ones are the hybrid HSE06's, with PBE0's and r²SCAN's beside them where those were obtained. The program is the DFT code, a plane-wave PAW code, at 420 eV, with one mean-value k-point in each supercell. In every functional the cell is held at r²SCAN's lattice, and the host's sites and the distances between them are r²SCAN's. At each charge r²SCAN relaxed many starts in the small cell (sites, bonds made or broken, spins and random moves), and the best of those in the main cell. HSE06 then relaxed the best few at the charges that might be stable, with further starts where a carrier might settle on one atom. PBE0, whose gap is wider, relaxed HSE06's lowest states again. Charged cells have Kumagai and Oba's correction (Phys. Rev. B 89, 195205), by our own code, with the static permittivity. Band edges are the perfect crystal's in the same functional, a hybrid's from a coarse mesh plus r²SCAN's change to a fine one, and they aren't shifted to the measured gap. As a check of the size, r²SCAN's lowest structures were relaxed again in the large cell. There is no spin–orbit coupling, dispersion term or vibrational energy. Each run's spin is collinear and fixed. Open shells with no net spin were tried only on dangling bonds in a covalent crystal, or where some moments had turned over by themselves. Holes on separate anions were mostly tried only with parallel spins, so their net spin is undecided.", "known_error": "Against 60 measured levels of pairs, most of them in Si and none a deep one in an oxide, this method's HSE06 missed by 0.09 eV on average and by at most 0.42, so close levels or spins may be in the wrong order, and 14 of the 60 came out metastable or at or beyond a band's edge. Against 18 measured binding energies HSE06 missed by 0.21 eV on average and by at most 0.74, nearly always binding too strongly. Other functionals' values weren't checked against measurements. Levels in wide-gap oxides and nitrides are probably less sure, since they move with the share of exact exchange. The large cell moved about 95% of r²SCAN's levels and bindings by 0.09 eV or less, though it tends to move a layered host's further. Searching 61 defects again, with three times the random moves, found a lower state in HSE06 for 5 of them, by 0.2 to 0.5 eV, and at 7 of 183 stable charges.", "definitions": "The two parts are nearest neighbours of their kinds of site, and an interstitial lies beside its partner or on an atom beside it. A binding energy is the separate parts' energy less the pair's, so it's positive where they attract. At a fixed charge the parts share it in the cheapest way that their counted states allow, which may leave a hole (h⁺) or an electron (e⁻) to the crystal. At a given Fermi level each has its own stable charge, and electrons come and go at that level. A neutral defect is the lowest of its neutral state and its charged ones with their carriers given to the crystal, at the band's edge or self-trapped. Each charge has the lowest sites, shape and spin that were found for it, so a level may join states on unlike sites. Levels are thermodynamic. Stable charges, structures and unlabelled values are HSE06's. A level at or just beyond an edge is of a localised state, and may lie inside the real gap, above all where HSE06's is too narrow. Another functional's values are for the same charges, from its own valence band, and may lie outside its own gap. They're left out where no such state was obtained in it, or its lowest isn't counted. A state isn't counted if a carrier has over 30% of its weight spread on the far half of the atoms, so shallow, hydrogen-like levels are missing, and such a donor or acceptor shows as charged across the gap. Nor is one in which the host breaks down at an extreme charge, by joining its anions with more holes than the parts bring or by further atoms leaving their sites, though most that have a milder charge's shape do count, as do most pairs with v_O at +2. Such states weren't searched in full. A state's energy is its cell's less the perfect cell's, with its electrons exchanged at the valence band's top and no reservoir for its atoms. Its nearest atoms are in Å from its middle. An atom's moment is the spin in its share of the cell, which can be a neighbour's dangling bond's. A small v is a vacancy.", "notes_with_values_in_HSE06_unless_they_name_another_method": [], "band_gap_eV": {"HSE06": 6.54, "PBE0": 7.28, "r2SCAN": 5.68}, "binding_energies": {"at_fixed_charge": [{"reaction": "F_O(+1) + Ga_Mg(+1) → F_O–Ga_Mg(+2)", "binding_eV": {"HSE06": -0.58, "PBE0": -0.58, "r2SCAN": -0.59, "r2SCAN_in_the_large_cell": -0.58}}, {"reaction": "F_O(+1) + Ga_Mg(-1) → F_O–Ga_Mg(0)", "binding_eV": {"HSE06": 1.4, "PBE0": 1.41, "r2SCAN": 1.44, "r2SCAN_in_the_large_cell": 1.41}}], "by_fermi_level_in_HSE06": [{"fermi_level": "the valence band's top", "reaction": "F_O(+1) + Ga_Mg(+1) → F_O–Ga_Mg(+2)", "binding_eV": {"HSE06": -0.58}}, {"fermi_level": "mid-gap", "reaction": "F_O(+1) + Ga_Mg(+1) → F_O–Ga_Mg(+2)", "binding_eV": {"HSE06": -0.58}}, {"fermi_level": "the conduction band's bottom", "reaction": "F_O(+1) + Ga_Mg(-1) → F_O–Ga_Mg(0)", "binding_eV": {"HSE06": 1.4}}], "between_neutral_defects_in_HSE06": {"binding_eV": {"HSE06": 2.49}, "with_their_carriers_in_the_crystal": ["F_O(+1)"]}, "further_apart_in_r2SCAN": {"charge": 2, "about": "Some pairings beyond nearest neighbours, on the nearest pair's kinds of site, each relaxed once at its spin, with no search. A negative energy means that it's bound more strongly.", "pairings": [{"sites_apart_Å": 3.64, "energy_above_the_nearest_pair_eV": {"r2SCAN": -0.26}}, {"sites_apart_Å": 4.7, "energy_above_the_nearest_pair_eV": {"r2SCAN": -0.27}}]}}, "stable_charges_in_HSE06": [2, 0], "charge_transition_levels": [{"transition": "(+2/0)", "above_valence_band_eV": {"HSE06": 4.69, "PBE0": 5.07, "r2SCAN": 3.89, "r2SCAN_in_the_large_cell": 3.9}, "below_conduction_band_in_HSE06_eV": 1.85}], "levels_of_metastable_charges_between": [{"transition": "(+2/+1)", "above_valence_band_eV": {"HSE06": 4.84, "r2SCAN": 3.99}, "below_conduction_band_in_HSE06_eV": 1.7}, {"transition": "(+1/0)", "above_valence_band_eV": {"HSE06": 4.54, "r2SCAN": 3.8}, "below_conduction_band_in_HSE06_eV": 2.0}], "parts_alone": {"F_O": {"stable_charges_in_HSE06": [1], "charge_transition_levels": [], "levels_at_or_just_beyond_an_edge_in_HSE06": [{"transition": "(+1/-1)", "above_valence_band_eV": {"HSE06": 6.85, "PBE0": 7.25, "r2SCAN": 6.15, "r2SCAN_in_the_large_cell": 6.15}, "below_conduction_band_in_HSE06_eV": -0.31, "below_conduction_band_in_PBE0_eV": 0.03}]}, "Ga_Mg": {"stable_charges_in_HSE06": [1, -1], "charge_transition_levels": [{"transition": "(+1/-1)", "above_valence_band_eV": {"HSE06": 5.68, "PBE0": 6.07, "r2SCAN": 4.91, "r2SCAN_in_the_large_cell": 4.9}, "below_conduction_band_in_HSE06_eV": 0.86}], "levels_of_metastable_charges_between": [{"transition": "(+1/0)", "above_valence_band_eV": {"HSE06": 5.91, "PBE0": 6.3, "r2SCAN": 5.1, "r2SCAN_in_the_large_cell": 5.1}, "below_conduction_band_in_HSE06_eV": 0.63}, {"transition": "(0/-1)", "above_valence_band_eV": {"HSE06": 5.45, "PBE0": 5.83, "r2SCAN": 4.72, "r2SCAN_in_the_large_cell": 4.69}, "below_conduction_band_in_HSE06_eV": 1.09}]}}, "states": [{"method": "HSE06", "charge": 2, "stable_for_fermi_levels_eV": [0.0, 4.69], "net_spin_μB": 0, "structure": "One F lies on a 6-fold site of O, with 5 Mg at 2.16 to 2.20 Å and 1 Ga at 2.35 Å. One Ga lies on a 6-fold site of Mg, with 5 O at 1.91 to 1.99 Å and 1 F at 2.35 Å. Those two atoms are 2.35 Å apart.", "energy_eV": {"HSE06": -2103.775}, "of_which_Kumagai_Oba_correction_eV": 0.787, "nearest_atoms": ["F 1.18 0.00 0.00", "Ga -1.18 0.00 0.00", "O -3.08 0.00 0.00", "O -0.96 0.00 -1.97", "O -0.97 -1.97 0.00", "O -0.97 0.00 1.97", "O -0.97 1.98 0.00", "Mg 3.34 0.00 0.00", "Mg 1.14 -2.20 0.00", "Mg 1.14 0.00 2.20", "Mg 1.14 0.00 -2.20", "Mg 1.14 2.20 0.00", "Mg -3.14 -2.14 0.00", "Mg -3.14 0.00 -2.14", "Mg -3.13 0.00 2.14", "O 3.20 0.00 2.08", "O 3.20 0.00 -2.08", "O 3.20 -2.08 0.00", "Mg -3.14 2.14 0.00", "O 3.20 2.08 0.00", "O 1.11 -2.07 2.07", "O 1.11 -2.07 -2.07", "O 1.11 2.08 2.07", "O 1.11 2.07 -2.07"]}, {"method": "HSE06", "charge": 1, "stable_for_fermi_levels_eV": null, "net_spin_μB": 1, "structure": "One F lies 0.32 Å from a 6-fold site of O, with 5 Mg at 1.94 to 2.21 Å. One Ga lies on a 6-fold site of Mg, with 5 O at 1.94 to 2.15 Å. Those two atoms are 2.55 Å apart. Its largest moments, in μB, are 0.41 on Ga and 0.10 on F.", "energy_eV": {"HSE06": -2098.936}, "of_which_Kumagai_Oba_correction_eV": 0.228}, {"method": "HSE06", "charge": 0, "stable_for_fermi_levels_eV": [4.69, 6.54], "net_spin_μB": 0, "structure": "One F lies 0.46 Å from a 6-fold site of O, with 5 Mg at 1.86 to 2.22 Å. One Ga lies on a 6-fold site of Mg, with 5 O at 2.08 to 2.28 Å and 1 F at 2.56 Å. Those two atoms are 2.56 Å apart.", "energy_eV": {"HSE06": -2094.399}, "of_which_Kumagai_Oba_correction_eV": 0, "nearest_atoms": ["F 0.00 0.00 1.28", "Ga 0.00 0.00 -1.28", "Mg 0.00 0.00 3.13", "O 0.00 0.00 -3.36", "Mg 0.00 -2.16 0.79", "Mg 2.16 0.00 0.79", "Mg -2.16 0.00 0.78", "Mg 0.00 2.16 0.79", "O 2.28 0.00 -1.33", "O -2.28 0.00 -1.33", "O 0.00 -2.28 -1.33", "O 0.00 2.29 -1.34", "O 0.00 -2.11 2.95", "O -2.11 0.00 2.95", "O 0.00 2.11 2.95", "O 2.11 0.00 2.95"]}, {"method": "HSE06", "charge": -1, "stable_for_fermi_levels_eV": null, "net_spin_μB": 1, "structure": "One F lies 0.73 Å from a 6-fold site of O, with 3 Mg at 1.85 to 1.95 Å. One Ga lies on a 6-fold site of Mg, with 5 O at 2.20 to 2.51 Å, 1 F at 2.52 Å and 3 Mg at 2.76 to 2.83 Å. Those two atoms are 2.52 Å apart. Its largest moments, in μB, are 0.31 on Ga, 0.11 on Mg, 0.11 on Mg and 0.10 on O.", "energy_eV": {"HSE06": -2087.258}, "of_which_Kumagai_Oba_correction_eV": 0.128}], "search": {"charges_tried": [-2, -1, 0, 1, 2], "r2SCAN_relaxations_in_the_small_cell": 187, "r2SCAN_relaxations_in_the_main_cell": 17, "HSE06_relaxations": 4}, "host_crystal": {"lattice": "relaxed in r²SCAN", "primitive_cell_Å": ["2.1022 -2.1022 0.0000", "-2.1022 0.0000 -2.1022", "2.1022 2.1022 0.0000"], "atoms_Å": ["Mg 0.0000 0.0000 0.0000", "O 2.1022 0.0000 0.0000"], "static_permittivity_in_r2SCAN_xx_yy_zz": [9.8, 9.8, 9.8], "supercells": {"small": {"atoms": 78, "nearest_image_Å": 9.9}, "main": {"atoms": 160, "nearest_image_Å": 12.6, "matrix": [[1, 4, 5], [-1, -2, 3], [3, -2, -1]], "k_point": [0.23, -0.23, -0.25]}, "large": {"atoms": 350, "nearest_image_Å": 16}}}, "run_times": ["search of many r²SCAN relaxations, four at a time, in the small cell, 9 runs (78 atoms): 300 to 679 s each on 16 vCPUs (AMD EPYC).", "r²SCAN relaxation, in the main cell, 21 runs: 43 to 172 s each on 8 vCPUs (AMD EPYC).", "HSE06 band edges, in the primitive cell (2 atoms): 10 s on 32 vCPUs (AMD EPYC).", "r²SCAN band edges, in the primitive cell, 2 runs (2 atoms): 6 to 21 s each on 32 vCPUs (AMD EPYC).", "HSE06 relaxation, in the main cell, 5 runs: 5 to 9 s each on one H100.", "r²SCAN relaxation, in the large cell, 3 runs: 5 to 6 s each on one H100.", "PBE0 relaxation, in the main cell, 3 runs: 5 s each on one H100.", "PBE0 band edges, in the primitive cell (2 atoms): 7 s on 32 vCPUs (AMD EPYC)."]}